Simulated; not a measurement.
{"formula": "Nb5Ir7", "space_group": "Pmm2", "property": "electric field gradients and quadrupole couplings", "method": {"name": "r²SCAN", "program": "dft", "known_error": "In our tests on 74 crystals, 83 quadrupole couplings of various elements lay typically 10% from the measured ones, and within 25% four times in five, though small ones can be far off."}, "notes": ["Spin–orbit coupling is left out, which can move the gradients at and beside Ir. In our tests it moved some heavy elements' by next to nothing, and Bi's in Bi₂Se₃ by over half."], "caution": "Some of these results are doubtful; see the notes after them.", "values": {"sites": null}, "structure": {"cell": {"a": 2.826, "b": 13.703, "c": 4.829}, "sites": [["Nb", "1a", 0, 0, 0], ["Nb", "2g", 0, 0.166, 0.3789], ["Nb", "2g", 0, 0.3404, 0.7411], ["Ir", "1b", 0, 0.5, 0.0731], ["Ir", "1c", 0.5, 0, 0.5103], ["Ir", "1d", 0.5, 0.5, 0.5588], ["Ir", "2h", 0.5, 0.1701, 0.875], ["Ir", "2h", 0.5, 0.3365, 0.2263]], "relaxed_in": "r²SCAN", "starting_structure": "a calculated one from the Materials Project"}, "ground_state": {"method": "r²SCAN", "program": "dft", "energy_above_hull_meV_per_atom": 96, "magnetic_order": "none"}, "notes_on_the_results": {"notes": ["The gradients are for atoms at rest. Vzz is the tensor's principal value of largest size, in 10²¹ V/m², and η its asymmetry. C_Q is the size of eQVzz/h, for ¹⁹¹Ir, which has spin 3/2 and Q = +816 mb (Stone, IAEA, INDC(NDS)-0833, 2021). A site's number counts its element's sites in the structure's order. None is given as a value, since a gradient at Ir didn't settle.", "The gradient at Ir1 didn't settle, since its Vzz of about +0.80 changes by 0.57 on a coarser mesh of k-points.", "At Ir2, Vzz = −6.39 along a (towards a neighbouring Ir) and η = 0.17, so ¹⁹¹Ir has C_Q = 126 MHz and its NQR line at 63.3 MHz.", "At Ir3, Vzz = −6.61 along b and η = 0.57, so ¹⁹¹Ir has C_Q = 130 MHz and its NQR line at 68.7 MHz. A coarser mesh of k-points changes it by 12%.", "At Ir4, Vzz = −9.12 along a (towards a neighbouring Ir) and η = 0.23, so ¹⁹¹Ir has C_Q = 180 MHz and its NQR line at 90.8 MHz.", "At Ir5, Vzz = +3.53 at 32° to its shortest bond (to Nb) and η = 0.48, so ¹⁹¹Ir has C_Q = 69.6 MHz and its NQR line at 36.1 MHz. A coarser mesh of k-points changes it by 7%.", "By Löwdin's projections, Ir2's d orbitals hold 7.89 electrons, and dxy + dx²−y² − (dxz + dyz)/2 − dz² is +0.01, with z along the axis of Vzz; Ir3's d orbitals hold 7.89 electrons, and dxy + dx²−y² − (dxz + dyz)/2 − dz² is −0.08, with z along the axis of Vzz; Ir4's d orbitals hold 7.91 electrons, and dxy + dx²−y² − (dxz + dyz)/2 − dz² is +0.01, with z along the axis of Vzz. These counts move charge from anions to cations, so they compare only between sites with like neighbours, and to about 0.03 electron. A positive imbalance makes Vzz more positive, but uneven p orbitals, which aren't counted, often outweigh it.", "Vzz at other sites: Nb1 +1.65 (with η = 0.96, so of unsure sign), Nb2 −2.39, Nb3 −2.25.", "At another element's site that isn't called unsure, a coarser mesh of k-points may change the gradient by up to a quarter, or by 0.04 × 10²¹ V/m² where it is small."]}, "run_times": {"this_property": ["r²SCAN single point with electric field gradients, 2 runs (12 atoms, 800 eV cutoff): 2.5 min (486 k-points) and 4.7 min (1,020 k-points) on 16 vCPUs (Intel Xeon).", "r²SCAN single point (12 atoms, 486 k-points): 48 s on 16 vCPUs (Intel Xeon).", "Together these used 2.1 vCPU-hours."]}}